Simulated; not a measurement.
{"material": "amorphous SiO₂/largely crystalline HfO₂ with an oxide layer of 50% Rb and 50% Sr, at 10.9×10¹⁴ cations/cm²", "family": "thinner and thicker dipole layers between amorphous silica and largely crystalline hafnia", "design": {"dopant": "Rb", "codopant": "Sr", "share": 50, "cations": 12}, "added_cations_1e14_per_cm2": {"Rb": 5.44, "Sr": 5.44}, "method": "Learned potentials made this structure. NEP89 quenched the two films, and PET-MAD relaxed them, and then, with every mass set to 25 u, melted the middle of the stack at 5000 K, held it at 3200 K for 4.5 ps, cooled it to 1400 K in 9 ps and then to 100 K, and relaxed it. r²SCAN at 500 eV (PAW, Γ point, dipole correction) then relaxed it for up to 12 steps, towards 0.12 eV/Å. Atoms tagged 0 stayed where the potentials put them, and those tagged 2 moved as one body. The undoped stacks' and crystalline oxides' values were calculated beforehand in the DFT code, with the same PAW files. A threshold shift is the vacuum step of a blank, which is the same stack with a layer of HfO₂, less this stack's. The blank's layer has as many cations as this one. What HSE06 adds to the blank is taken from a blank with eight. No cell was tested for whether bonds still join the silica to the hafnia.", "check_against_measurements": "At this dose the method failed its check. With La, Al and Y, mean shifts from the blank were 0.37 V off, where predicting no shift gives 0.29, though the three came out in the measured order. From the stack with no layer, which wasn't the check's zero, they were 0.20 V off. The measured values were interpolated or scaled from other doses, and the other elements and quantities are unchecked at this one. No measured shift was compared for Rb. Measured with Sr alone, in other stacks: the most negative of five caps of unknown dose (Kirsch et al., Applied Physics Letters, 2008), whose shifts were 0.25 to 0.6 V in size (Sivasubramani et al., VLSI Symposium 2007).", "limits": "There is no silicon channel, gate metal or fixed charge, and the layer was put at the interface by hand. The potentials have no explicit long-range electrostatics. PET-MAD's energies favour large dipoles more than r²SCAN's do, so it probably exaggerates differences between layers. The slab's free faces can set its gap. The melt's height is fixed by an assumed volume for each oxide, which the added thickness mostly repeats.", "note": "This is one small glass. Its step scatters from glass to glass by 0.6 to 1.2 V, depending on the layer, so only the mean of many is a prediction. A state's shares are as the DFT code divides it among the atoms, and another division would give other shares.", "zero_of_the_shifts": "The blank only adds HfO₂ to HfO₂, which should shift nothing, yet its vacuum step lies 0.41 ± 0.05 V from that of the stack with no layer, for an unknown cause. So the zero of these shifts is unsure by about that much, and those from the blank were mostly more negative than the measured ones.", "threshold_shift_of_all_cells_V": {"mean": -2.36, "standard_error": 0.113, "cells": 120, "mean_from_the_stack_with_no_layer": -1.944}, "r2SCAN": {"vacuum_step_hafnia_less_silica_eV": 1.866, "slab_gap_eV": 2.292, "highest_filled_state_shares": {"O": 0.96, "Si": 0.0, "Hf": 0.04, "Sr": 0.0, "Rb": 0.0}, "lowest_empty_state_shares": {"O": 0.64, "Si": 0.35, "Hf": 0.0, "Sr": 0.0, "Rb": 0.02}, "threshold_shift_V": -2.61, "largest_force_left_eV_per_angstrom": 0.112, "dopants": {"Rb": {"effective_coordination_number": 5.12, "oxygen_bond_angstrom": 2.886, "share_of_its_oxygens_on_Si": 0.72, "share_of_its_oxygens_on_Hf": 0.31}, "Sr": {"effective_coordination_number": 4.93, "oxygen_bond_angstrom": 2.464, "share_of_its_oxygens_on_Si": 0.38, "share_of_its_oxygens_on_Hf": 0.71}}, "Si_O_Si_bridges": 43, "oxygens_on_one_Si": 10, "O_O_bonds": 0}, "structure_from_the_learned_potentials": {"cell_angstrom": [10.5, 10.5, 31.0], "elements": "O O O Si O Si O Si O O O Si Si O Si O Si O O Si O O O Si Si O O O Si Si O Si O Si O Si O Si O Si O O Si O Si O O O O Si O O O O O O O O O O Si O Si O Si O O O O O Si O Hf Hf O Hf O O O O O O Hf O Hf Hf O Hf O Hf O O O O O Hf Hf Hf O O Hf O Hf O O O O Hf Hf O O O Hf O O O Hf O O Hf O O O Hf O O O O O O Hf O Hf O O O Hf O O Hf O O Hf O O Sr O Sr O Rb Sr O O Rb O O O Sr Rb Rb Rb O Sr Rb Sr", "tags": "111010011010001111101001000000111001010101100100101101010011110010001110222112122122121111221112111212121121212122121122212221212111212212121221111111111111111111111", "positions_angstrom": [[2.472, 5.704, 10.063], [3.931, 1.407, 16.19], [4.582, 0.341, 10.051], [3.048, 6.274, 8.708], [6.0, 5.944, 10.113], [3.704, 4.766, 6.243], [3.866, 1.414, 7.753], [4.845, 1.956, 17.41], [7.762, 6.233, 12.171], [5.513, 8.206, 5.628], [5.354, 7.028, 12.526], [8.765, 9.824, 6.561], [5.03, 0.634, 8.57], [2.208, 0.648, 5.804], [2.5, 9.114, 11.925], [6.427, 0.069, 11.9], [5.656, 7.295, 9.287], [5.988, 8.602, 10.213], [8.329, 1.516, 10.111], [8.962, 6.721, 6.752], [3.599, 6.947, 14.419], [8.94, 5.704, 8.032], [10.147, 10.12, 5.716], [3.803, 6.665, 12.892], [7.987, 1.631, 8.547], [7.657, 6.452, 5.781], [0.04, 3.918, 9.189], [5.44, 9.821, 7.679], [5.764, 9.775, 6.072], [8.961, 4.293, 8.828], [1.528, 9.576, 13.058], [5.28, 9.796, 11.105], [1.338, 1.516, 9.289], [3.611, 1.467, 6.153], [2.461, 5.691, 5.64], [7.449, 10.174, 13.128], [8.666, 0.412, 7.75], [9.413, 0.827, 11.09], [1.766, 6.825, 7.887], [1.111, 10.387, 9.37], [6.324, 6.992, 7.825], [8.215, 4.572, 10.207], [2.042, 5.029, 11.49], [6.371, 1.542, 8.62], [6.106, 6.777, 6.22], [7.016, 0.337, 14.49], [8.414, 3.063, 7.898], [5.112, 5.533, 5.817], [2.101, 9.548, 10.342], [1.471, 6.856, 6.278], [4.07, 9.616, 12.152], [10.167, 10.216, 10.146], [4.819, 0.511, 5.476], [3.383, 5.119, 12.438], [8.879, 8.308, 7.157], [6.365, 3.977, 11.972], [3.632, 4.993, 7.863], [3.628, 3.132, 5.83], [2.774, 7.501, 11.913], [10.396, 2.102, 11.379], [6.8, 7.042, 13.304], [7.457, 8.544, 13.239], [1.202, 9.896, 6.223], [1.726, 8.403, 5.743], [7.003, 5.142, 11.168], [1.096, 9.805, 7.827], [4.09, 7.516, 8.906], [7.354, 10.024, 5.744], [4.274, 0.774, 21.273], [2.009, 3.433, 10.991], [0.781, 2.789, 10.169], [10.402, 6.494, 6.01], [4.098, 9.434, 25.09], [9.355, 9.429, 25.102], [5.245, 0.68, 25.524], [3.153, 9.518, 21.424], [9.457, 3.902, 21.1], [0.319, 2.428, 23.705], [1.089, 7.673, 18.011], [5.571, 5.932, 23.705], [5.241, 4.183, 25.519], [10.182, 6.009, 15.594], [4.094, 5.93, 25.089], [8.101, 2.429, 23.519], [5.765, 0.593, 19.834], [1.436, 0.68, 23.987], [4.139, 4.166, 21.22], [3.009, 7.844, 18.581], [4.232, 7.618, 21.564], [8.33, 5.909, 21.34], [0.322, 9.43, 23.707], [8.096, 5.932, 23.518], [7.12, 6.222, 19.76], [9.813, 6.045, 19.843], [10.406, 3.777, 18.184], [1.431, 7.679, 23.983], [0.601, 4.501, 16.449], [3.022, 2.45, 21.342], [6.872, 0.616, 21.842], [2.805, 0.685, 25.462], [0.396, 7.719, 20.202], [10.498, 7.675, 25.517], [3.119, 5.873, 21.467], [5.241, 7.681, 25.52], [10.49, 3.239, 15.111], [9.382, 0.815, 21.291], [8.059, 0.681, 25.48], [5.792, 7.716, 20.226], [4.096, 2.43, 25.092], [1.747, 2.689, 19.879], [2.844, 5.927, 23.5], [6.932, 7.652, 21.905], [1.432, 4.178, 23.985], [2.85, 9.441, 23.502], [2.412, 5.152, 16.369], [5.576, 9.433, 23.71], [8.123, 2.383, 21.433], [7.111, 2.155, 19.726], [2.802, 4.182, 25.458], [9.353, 2.426, 25.102], [0.316, 5.928, 23.702], [6.99, 9.37, 19.836], [8.056, 7.681, 25.475], [6.686, 4.181, 24.001], [10.498, 4.177, 25.519], [1.816, 0.643, 21.843], [2.849, 2.428, 23.501], [4.357, 2.036, 19.002], [2.802, 7.682, 25.452], [9.434, 7.695, 21.704], [8.419, 9.492, 21.331], [7.033, 4.221, 21.864], [9.35, 5.927, 25.101], [9.673, 9.214, 19.688], [8.055, 4.18, 25.475], [8.105, 9.438, 23.519], [0.559, 4.367, 19.982], [0.002, 0.678, 25.522], [4.52, 6.498, 19.057], [6.691, 0.682, 24.004], [1.66, 4.287, 21.893], [5.575, 2.431, 23.711], [6.686, 7.682, 24.002], [1.942, 6.034, 19.851], [0.65, 5.427, 12.098], [0.563, 0.659, 19.634], [1.97, 9.202, 19.84], [4.67, 5.767, 16.283], [5.54, 3.395, 17.038], [8.656, 7.34, 17.511], [1.574, 7.556, 15.533], [6.785, 6.382, 14.739], [5.936, 0.685, 17.676], [1.809, 1.623, 14.059], [1.674, 7.697, 21.887], [4.457, 9.251, 19.588], [3.684, 8.197, 16.824], [5.099, 9.844, 15.831], [4.564, 3.349, 10.081], [5.437, 2.759, 14.094], [8.282, 2.05, 16.916], [8.881, 0.18, 12.454], [5.75, 4.202, 19.462], [9.956, 7.426, 10.606], [9.439, 4.814, 13.656]]}, "structure_after_r2SCAN": {"cell_angstrom": [10.5, 10.5, 31.0], "elements": "O O O Si O Si O Si O O O Si Si O Si O Si O O Si O O O Si Si O O O Si Si O Si O Si O Si O Si O Si O O Si O Si O O O O Si O O O O O O O O O O Si O Si O Si O O O O O Si O Hf Hf O Hf O O O O O O Hf O Hf Hf O Hf O Hf O O O O O Hf Hf Hf O O Hf O Hf O O O O Hf Hf O O O Hf O O O Hf O O Hf O O O Hf O O O O O O Hf O Hf O O O Hf O O Hf O O Hf O O Sr O Sr O Rb Sr O O Rb O O O Sr Rb Rb Rb O Sr Rb Sr", "tags": "111010011010001111101001000000111001010101100100101101010011110010001110222112122122121111221112111212121121212122121122212221212111212212121221111111111111111111111", "positions_angstrom": [[2.461, 5.724, 10.063], [3.923, 1.789, 16.36], [4.566, 0.345, 10.039], [3.048, 6.274, 8.708], [6.0, 5.944, 10.087], [3.704, 4.766, 6.243], [3.866, 1.414, 7.753], [4.903, 2.385, 17.513], [7.796, 6.405, 12.04], [5.513, 8.206, 5.628], [5.36, 7.074, 12.462], [8.765, 9.824, 6.561], [5.03, 0.634, 8.57], [2.208, 0.648, 5.804], [2.516, 9.156, 11.905], [6.441, 0.118, 11.83], [5.655, 7.304, 9.286], [5.995, 8.624, 10.183], [8.347, 1.531, 10.102], [8.962, 6.721, 6.752], [3.641, 7.029, 14.383], [8.94, 5.704, 8.032], [10.147, 10.12, 5.716], [3.812, 6.716, 12.871], [7.987, 1.631, 8.547], [7.657, 6.452, 5.781], [0.04, 3.918, 9.189], [5.44, 9.821, 7.679], [5.764, 9.775, 6.072], [8.961, 4.293, 8.828], [1.518, 9.645, 12.999], [5.289, 9.813, 11.091], [1.343, 1.532, 9.26], [3.611, 1.467, 6.153], [2.461, 5.691, 5.64], [7.413, 10.279, 13.116], [8.666, 0.412, 7.75], [9.43, 0.847, 11.09], [1.766, 6.825, 7.887], [1.117, 10.408, 9.366], [6.324, 6.992, 7.825], [8.207, 4.569, 10.194], [2.045, 5.029, 11.492], [6.371, 1.542, 8.62], [6.106, 6.777, 6.22], [6.976, 0.53, 14.423], [8.414, 3.063, 7.898], [5.112, 5.533, 5.817], [2.121, 9.565, 10.311], [1.471, 6.856, 6.278], [4.084, 9.634, 12.132], [10.176, 10.233, 10.138], [4.819, 0.511, 5.476], [3.398, 5.162, 12.415], [8.879, 8.308, 7.157], [6.441, 4.102, 12.048], [3.632, 4.993, 7.863], [3.628, 3.132, 5.83], [2.766, 7.541, 11.892], [10.426, 2.107, 11.361], [6.812, 7.115, 13.23], [7.388, 8.648, 13.277], [1.202, 9.896, 6.223], [1.726, 8.403, 5.743], [7.047, 5.221, 11.158], [1.096, 9.805, 7.827], [4.09, 7.516, 8.906], [7.354, 10.024, 5.744], [4.468, 1.156, 21.294], [2.045, 3.445, 10.957], [0.801, 2.801, 10.161], [10.402, 6.494, 6.01], [4.279, 9.864, 25.039], [9.536, 9.86, 25.051], [5.426, 1.111, 25.473], [3.311, 9.935, 21.378], [9.656, 4.323, 21.056], [0.499, 2.859, 23.654], [1.24, 8.078, 17.953], [5.751, 6.363, 23.654], [5.422, 4.614, 25.468], [10.248, 6.219, 15.581], [4.275, 6.361, 25.038], [8.282, 2.86, 23.468], [5.958, 1.013, 19.877], [1.617, 1.111, 23.936], [4.315, 4.603, 21.183], [3.172, 8.254, 18.534], [4.402, 8.001, 21.398], [8.527, 6.332, 21.306], [0.502, 9.861, 23.656], [8.277, 6.363, 23.467], [7.342, 6.651, 19.711], [10.026, 6.465, 19.812], [10.522, 4.116, 18.187], [1.611, 8.11, 23.932], [0.694, 4.723, 16.423], [3.228, 2.852, 21.271], [7.058, 1.036, 21.777], [2.985, 1.116, 25.412], [0.578, 8.157, 20.166], [10.679, 8.106, 25.466], [3.276, 6.284, 21.449], [5.421, 8.112, 25.469], [10.525, 3.424, 15.128], [9.559, 1.235, 21.241], [8.24, 1.112, 25.429], [5.995, 8.147, 20.123], [4.276, 2.861, 25.041], [1.934, 3.117, 19.826], [3.024, 6.358, 23.449], [7.104, 8.101, 21.829], [1.613, 4.609, 23.934], [3.03, 9.872, 23.451], [2.489, 5.395, 16.344], [5.757, 9.864, 23.659], [8.329, 2.818, 21.398], [7.292, 2.595, 19.696], [2.982, 4.613, 25.407], [9.533, 2.857, 25.051], [0.496, 6.358, 23.651], [7.177, 9.805, 19.763], [8.236, 8.112, 25.424], [6.867, 4.612, 23.95], [10.678, 4.608, 25.468], [1.998, 1.065, 21.76], [3.029, 2.859, 23.45], [4.495, 2.492, 19.117], [2.982, 8.113, 25.401], [9.624, 8.125, 21.663], [8.596, 9.909, 21.292], [7.226, 4.658, 21.798], [9.531, 6.358, 25.05], [9.844, 9.631, 19.638], [8.235, 4.611, 25.424], [8.285, 9.869, 23.468], [0.76, 4.794, 19.95], [0.183, 1.108, 25.471], [4.814, 6.975, 18.796], [6.871, 1.113, 23.953], [1.821, 4.729, 21.824], [5.756, 2.862, 23.66], [6.866, 8.113, 23.951], [2.181, 6.473, 19.766], [0.647, 5.399, 12.099], [0.728, 1.098, 19.584], [2.14, 9.623, 19.774], [4.748, 6.076, 16.353], [5.594, 3.799, 17.066], [8.864, 7.708, 17.538], [1.668, 7.773, 15.544], [6.891, 6.327, 14.591], [6.047, 1.163, 17.712], [1.762, 1.597, 14.322], [1.865, 8.127, 21.835], [4.636, 9.694, 19.494], [3.727, 8.563, 16.708], [5.201, 10.258, 16.022], [4.646, 3.323, 10.246], [5.433, 3.153, 14.278], [8.351, 2.497, 17.06], [8.876, 0.212, 12.446], [5.958, 4.65, 19.484], [10.118, 7.493, 10.763], [9.362, 4.986, 13.761]]}, "run_times": ["melt and quench of 2 cells with the learned potential PET-MAD, 64 runs (165 atoms): 2,137 to 5,387 s each on 4 vCPUs (AMD EPYC, Intel Xeon).", "r²SCAN relaxation, 121 runs (165 atoms): 129 to 1,321 s each on 16 vCPUs (AMD EPYC, Intel Xeon).", "HSE06 single point, 4 runs (165 atoms): 450 to 978 s each on 16 vCPUs (AMD EPYC, Intel Xeon)."]}